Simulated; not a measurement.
{"formula": "Lu2Mo2C3", "space_group": "C2/m", "property": "Seebeck coefficient against doping and temperature", "of": {"carriers": "holes"}, "method": {"name": "Boltzmann equation at a constant relaxation time, on HSE06's bands with spin–orbit coupling, as our own script fitted them to its levels and r²SCAN's", "program": "The DFT code and BoltzTraP2 26.3.1", "known_error": "In our tests on five undoped semimetals at 300 K, it had the wrong sign in two, and missed the measured coefficients by 8 to 79 μV/K, while it gave another, Fe₂VAl, a false gap of about 1 eV. In later tests with the DFT code on ScAs and WSi₂, whose bands overlap by over 1 eV, it had the right signs, and missed their small coefficients by up to 7 μV/K. Our only test on a doped crystal whose bands overlap by over 0.1 eV in r²SCAN was Cu₃SbSe₄, which is really a semiconductor, and there it missed measured coefficients by up to 370 μV/K."}, "notes": ["BoltzTraP2 interpolated the bands from 650 k-points that symmetry leaves distinct, and misses further points near the edges by about 12 meV.", "Each mass is that of one parabolic band with as many holes and the same conductivity or Seebeck coefficient. Those are of the holes alone, and count the undoped crystal's own among them.", "The values without an axis are for grains of all orientations side by side. In so low a symmetry the axes are the conductivity's principal ones, which are found anew at each doping and temperature.", "While one sign of carrier conducts, the coefficient depends on how the relaxation time changes with energy, and not on its length. The second set of values has scattering in proportion to the density of states, which in doped crystals missed measurements by more, nearly always falling short, and sometimes had the wrong sign. Among undoped semimetals it had the measured sign in CoSi, NbP, NbAs, TaAs and ScAs, but on r²SCAN's bands not in Fe₂VAl.", "Doping only moves the Fermi level in the static crystal's bands, which is crude at 10²¹ per cm³. Phonon drag and polarons are left out, and whether the crystal can be so doped or so heated isn't calculated."], "caution": "Some of these results are doubtful; see the notes after them.", "structure": {"cell": {"a": 11.206, "b": 3.328, "c": 5.576, "beta": 109.27}, "sites": [["Lu", "4i", 0.3841, 0, 0.6822], ["Mo", "4i", 0.1476, 0, 0.8667], ["C", "2a", 0, 0, 0], ["C", "4i", 0.2697, 0, 0.2476]], "relaxed_in": "r²SCAN", "starting_structure": "a calculated one from the Materials Project"}, "values": {"seebeck_coefficient_microvolt_per_K": null}, "ground_state": {"method": "r²SCAN", "program": "dft", "energy_above_hull_meV_per_atom": 44, "magnetic_order": "none"}, "notes_on_the_results": {"notes": ["The interpolation misses further points near the edges by about 12 meV, which is more than our check allows. So the figures are only a guide, and aren't counted as this crystal's values.", "The bands are r²SCAN's, corrected by a fit to HSE06's own levels at 80 k-points. Near the edges the fit misses a point that is left out of it by about 15 meV, on average.", "The bands have an overlap of 0.57 eV, against an overlap of 0.43 eV in r²SCAN with spin–orbit coupling. A narrow gap or an overlap can change much with the method, and these results with it. HSE06 was made self-consistent on a thin k-mesh, which can widen a narrow gap by about 0.05 eV.", "Within 0.3 eV of their top, the valence bands have maxima at a point near k = (0.93, 0.1, −0.47) (2 valleys), at a point near k = (0.32, 0, 0.33) (2 valleys, 0.04 eV lower) and at a point near k = (1, 0.18, 0) (2 valleys, 0.05 eV lower). Here k is in the reciprocal axes of the conventional cell. Valleys with a barrier of under 15 meV between them count as one.", "If the real crystal has a gap, even HSE06 may leave it too narrow or closed, since the structure was relaxed without one, which can move the bonds that set it.", "The undoped crystal's own electrons and holes change the coefficient by 10 μV/K or more up to 10²¹ per cm³ at 300 K, up to 10²¹ at 600 K and up to 10²¹ at 900 K, and the second set's often at heavier doping and lower temperature too. Those values hang on the overlap, and on giving electrons and holes the same relaxation time.", "The undoped values hang on the overlap, and the coefficient above all on the assumption that electrons and holes have the same relaxation time. At 300, 600 and 900 K the two sets disagree even in its sign, so the bands alone don't settle it.", "The highest power factor is sought among the dopings of 10¹⁷ to 10²¹ per cm³ that give the coefficient the carriers' own sign, and leave the Fermi level within 0.5 eV of the overlap. At 300 K it is still rising at one of those limits. At 300, 600 and 900 K its coefficient is under 100 μV/K in size, so the carriers' own conduction of heat would leave a poor thermoelectric.", "The remaining notes are on the crystal's structure and ground state.", "The crystal lies 44 meV per atom above another structure of this formula, one built by analogy with a form of Tb₂Mo₂C₃, in space group C2/m too but with its atoms arranged differently."]}, "run_times": {"this_property": ["r²SCAN+SOC single point with band energies, 8 runs (7 atoms, 600 k-points): from 11 s (bands at 51 k-points) to 94 s (bands at 121 k-points) on 16 vCPUs, summing to 5.0 min.", "Gaussian-process model of a hybrid's correction to the bands, 4 runs: 1 s each on 4 vCPUs (Intel Xeon), summing to 4 s.", "HSE06+SOC single point with band energies, 3 runs (7 atoms, 36 k-points, light settings): from 23 s (bands at 20 k-points) to 1.8 min (bands at 27 k-points) on 16 vCPUs, summing to 3.2 min.", "BoltzTraP2, band interpolation and Boltzmann transport (7 atoms, 6 bands, 650 irreducible k-points): 11 s on 4 vCPUs (Intel Xeon).", "BoltzTraP2, band interpolation and search for valleys (7 atoms, 6 bands, 650 irreducible k-points): 7 s on 4 vCPUs (Intel Xeon).", "Together these used 2.2 vCPU-hours."]}}